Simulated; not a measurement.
{"formula": "Mo2O4(P2O7)", "space_group": "Pnma", "property": "point defect", "of": {"defect": "Ta on Mo's site", "site": ["Mo", "4c", 0.2498, 0.25, 0.4778]}, "method": {"name": "r²SCAN supercell at one k-point, searched from several starting structures in PBEsol, relaxed in VASP, given its energies by single points in our DFT code, corrected for its size, and set against HSE06's band edges", "program": "VASP 6.6.1 for the supercells' structures, with our DFT code for their energies, our DFT code for the band edges and the permittivity, our DFT code for the search for higher spins, and pydefect 0.10.1 for the correction", "known_error": "Twenty-four acceptors' levels were 0.26 eV from measured ones on average, and mostly too deep; formation energies were 0.5 eV off for Schottky and Frenkel pairs, nearly all in halides, and a like calculation of neutral oxygen vacancies was 0.8 eV off. All those tests but the oxygen vacancies' had VASP's energies for the supercells, and not our DFT code's. For those energies the cells weren't relaxed again in our DFT code, which would usually change the energies only slightly. A capture's relaxation and emission peak are more sensitive to that."}, "notes": ["Where Ta has a partly filled d or f shell, its levels are less sure, since r²SCAN misplaces such a shell.", "Only the nearest neighbours are listed, so longer bonds may be left out. In such a compound of Mo, HSE06's gap may be too wide as well as too narrow, and the levels' depths err with it. The edges' error also passes into the formation energies of charged states, and of those with a shallow or localised carrier.", "Spin–orbit coupling is left out, though it is strong in the 5d shell of Ta, so any level or spin that involves that shell is less sure.", "The remaining notes are on the crystal's structure and ground state.", "A real form can lie above another if it is made at high pressure or temperature. DFT can also misrank two forms, as r²SCAN puts rutile above anatase, and hcp Co above bcc.", "In a wide-gap oxide of Ti, V, Nb, Ta, Mo or W, the gap in r²SCAN is typically 0 to 15% below the measured edge of absorption, by our tests."], "caution": "Some of these results are doubtful; see the notes after them.", "structure": {"cell": {"a": 12.681, "b": 6.315, "c": 10.621}, "sites": [["Mo", "4c", -0.0005, 0.25, 0.2231], ["Mo", "4c", 0.2498, 0.25, 0.4778], ["P", "4c", 0.0306, 0.25, 0.6883], ["P", "4c", 0.3436, 0.25, 0.9861], ["O", "4c", 0.046, 0.25, 0.0758], ["O", "4c", 0.107, 0.25, 0.5806], ["O", "4c", 0.112, 0.25, 0.3145], ["O", "4c", 0.3299, 0.25, 0.6019], ["O", "4c", 0.3363, 0.25, 0.3516], ["O", "4c", 0.4101, 0.25, 0.1006], ["O", "4c", 0.414, 0.25, 0.8633], ["O", "8d", 0.037, 0.0547, 0.7719], ["O", "8d", 0.2265, 0.5558, 0.4703]], "relaxed_in": "r²SCAN", "starting_structure": "a measured one from the Crystallography Open Database"}, "values": {"host_band_gap_eV": 4.22, "stable_charges": null, "transition_levels": [{"charges": "+2/0", "above_valence_band_eV": null, "below_conduction_band_eV": null}, {"charges": "0/-1", "above_valence_band_eV": null, "below_conduction_band_eV": null}], "formation_energy_with_fermi_level_at_valence_band_top_eV": {"+2": null, "+1": null, "0": 2.83, "-1": 4.66}, "formation_energy_with_fermi_level_in_mid_gap_eV": 2.55, "growth_for_these_energies": {"favours_the_defect": "most", "chemical_potentials_from_elements_at_0_K_eV": {"Ta": -9.03, "Mo": -5.09}, "in_equilibrium_with": ["solid Mo₃O₆(P₂O₇) (structure by analogy)", "solid TaO(PO₄) from the Materials Project", "solid Mo₂O₂(PO₄)(P₂O₇) from the Materials Project"]}, "unpaired_electrons": {"+2": 1, "0": 1, "-1": 0}, "capture_of_a_carrier": {"charge_before": 0, "captures": "electron", "zero_phonon_line_eV": 2.39, "relaxation_energy_eV": null, "mean_phonon_energy_meV": null, "huang_rhys_factor": null, "classical_barrier_to_nonradiative_capture_eV": null, "emission_peak_if_radiative_eV": null, "emission_width_at_300_K_eV": null}}, "ground_state": {"method": "r²SCAN", "program": "our DFT code", "energy_above_hull_meV_per_atom": 17, "magnetic_order": "none"}, "notes_on_the_results": {"notes": ["Charges from +3 to −1 were calculated, in a supercell of 120 atoms whose images lie 12.4 Å apart. There, at one mean-value k-point, away from Γ, VASP relaxed 19 defect structures with PBEsol, and then, with r²SCAN, the best at each charge that the defect held. A relaxation stops, often at its first step in the second functional, once it is predicted to gain under 4 meV more in the first or 8 meV in the second, and that gain is counted. One that runs out of steps may have up to 50 meV left. The size correction (after Kumagai and Oba) uses a static permittivity of 5.9 to 10.5 by axis. Of two sites it is on the one that is lowest at a charge of −1, by 0.28 eV in PBEsol. Its other charges were started only there, and on another site its levels may differ.", "Aligned by the mean electrostatic potential, HSE06's valence-band top lies 0.76 eV below r²SCAN's, and its conduction-band bottom 0.35 eV above r²SCAN's, whose gap is 3.10 eV with the supercell's settings. Unless it is said below, a deep level stays put while those edges move, so its depth changes by that edge's shift.", "The formation energies and levels are from single points in our DFT code with r²SCAN, at the same k-point, on the structures that VASP relaxed: the perfect cell's and the defect's at charges of +3, +2, +1, 0 and −1. The elements' energies are our DFT code's too, as the chemical potentials are. The structures, the spins, the orbitals that decide which states count and the relaxation that follows a capture are VASP's. So are r²SCAN's own gap and band edges above, and the energy by which the perfect crystal traps a carrier, which therefore compares only roughly with the energies here.", "At a charge of −1, it has 4 O at 1.73 to 2.01 Å, where Mo had 4 O at 1.66 to 1.96 Å. At a charge of 0, with one unpaired electron and 64% of the atoms' spin on one O, it has 5 O at 1.82 to 2.10 Å, where Mo had 5 O at 1.66 to 2.11 Å. At a charge of +2, with one unpaired electron and 94% of the atoms' spin on two O, it has 6 O at 1.82 to 2.21 Å, where Mo had 5 O at 1.66 to 2.11 Å, and lies 0.7 Å off the site, and 2 O atoms have moved 0.9 to 1.0 Å off their sites, and two O have formed a bond of 1.35 Å.", "At a charge of +1 it or the atoms near it can rearrange, but the best such structure that was found didn't come out stable: it has 6 O at 1.92 to 1.99 Å, where Mo had 5 O at 1.66 to 2.11 Å, and lies 0.5 Å off the site, and one O atom has moved 1.1 Å off its site, and two O have formed a bond of 1.51 Å.", "Where a closed shell's last filled and first empty orbitals lay close in energy and were at least partly localised, our DFT code relaxed it in r²SCAN both without spin and as a triplet. For the charge of +3, where they lay 0.03 eV apart, the triplet puts a hole into the valence band, and so isn't counted as a state of the defect; its total energy is 0.50 eV lower than the closed shell's. With the true, wider gap the defect might hold such a triplet, so the spin at +3 is unsure in r²SCAN. No state with opposed spins and no net moment was sought.", "For the charge of +3 the higher spin is passed over only for how its spread carriers are counted. With the true, wider gap the defect might hold them otherwise than in r²SCAN, and that spin might then be the lower. So the energy at a charge of +3 turns on that, and isn't settled. That leaves the list of stable charges unsettled.", "At a charge of 0 the defect can capture an electron from the conduction-band bottom, which frees 2.39 eV. The energy that the atoms then give to phonons is uncertain, since before they move the captured carrier may lie partly in a band, so it isn't given, and nor is what follows from it. Any error in HSE06's gap passes into these energies. Transitions within Ta's own d or f shells weren't calculated. The electron is taken from its band's edge, though by this method it first traps itself in this crystal, by 0.78 eV, which would lower the zero-phonon line by as much.", "This method gives each carrier all of its band edge's move from r²SCAN to HSE06, or none of it, though a carrier may really take a part. Carriers that several atoms near the defect share are given none, which may leave the calculated state too low at a charge of +3. So the energy at a charge of +3 turns on that, and isn't settled.", "These numbers aren't settled, and are only for information. With the Fermi level at the valence-band top, the formation energy came out at −0.46 eV at a charge of +3.", "O₂ is taken as no richer than at 1000 K and 1 bar, and all else is at 0 K. With the Fermi level near enough to the valence-band top its energy is below zero, so it would form until it had pushed the Fermi level back.", "With two or more holes, this defect may have a lower structure than the search found, since two O atoms can then bond, and not every pair was tried. So the values that this is likeliest to change aren't given, and the others are for the structures that were found.", "At one or more charges, the potentials at the distant atoms, on which the correction for the supercell's size is aligned, disagree among themselves. So that correction is unusually uncertain there, and the values that it's likeliest to spoil aren't given.", "The remaining notes are on the crystal's structure and ground state.", "The crystal lies 17 meV per atom above another structure of this formula, one built by analogy with a form of W₂P₂O₁₁, in space group Pnma too but with its atoms arranged differently."]}, "run_times": {"this_property": ["Our DFT code, r²SCAN single point (60 atoms, 12 k-points): 30 s on 4 vCPUs (AMD EPYC).", "Our DFT code, HSE06 single point with band energies (60 atoms, 12 k-points, bands at 2 k-points): 5.6 min on 32 vCPUs (AMD EPYC).", "Our DFT code, r²SCAN single point with band energies (60 atoms, 45 k-points, bands at 4 k-points): 19 s on 16 vCPUs (AMD EPYC).", "Our DFT code, r²SCAN DFPT Γ-point phonons, permittivity and Born charges with their ground state (60 atoms, 12 k-points, further k-points of its own for the field's response): 3.7 min on 16 vCPUs (AMD EPYC).", "pydefect, finite-size charge corrections, 23 runs: 2 to 3 s each on 4 vCPUs (AMD EPYC), summing to 63 s.", "Our DFT code, r²SCAN relaxation of a supercell's atoms, to compare its spins, 2 runs (120 atoms, 1 k-point): 9.0 min (5 steps) and 19 min (spin-polarised, 4 steps) on 4 vCPUs (Intel Xeon).", "Our DFT code, r²SCAN single point, 6 runs (120 atoms, 1 k-point): from 52 s (charged cell) to 1.7 min (spin-polarised, charged cell) on 4 vCPUs (Intel Xeon), summing to 7.5 min.", "Its runs, timed or not, include those on the perfect crystal, and any on an element, but not those behind its hull of competing phases."]}}